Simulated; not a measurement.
{"formula": "BaTiSi3O9", "space_group": "P-6c2", "property": "band gap", "method": {"name": "HSE06, without phonons or spin–orbit coupling, but for the values that name the coupling", "program": "dft", "known_error": "In our tests on 35 oxides of early transition metals to which it gave over 4 eV, HSE06's gap was always wider than the measured one, mostly an edge of absorption, by 1.0 eV on average."}, "values": {"band_gap_eV": 5.04, "gap_type": "indirect, but nearly direct", "valence_top_at": "M", "conduction_bottom_at": "Γ", "least_direct_gap_eV": 5.06, "least_direct_gap_at": "M", "band_gap_with_spin_orbit_eV": 5.04}, "structure": {"cell": {"a": 6.653, "c": 9.797}, "sites": [["Ba", "2a", 0, 0, 0], ["Ti", "2c", "1/3", "2/3", 0], ["Si", "6k", 0.448, 0.0443, 0.25], ["O", "6k", 0.4124, 0.2723, 0.25], ["O", "12l", 0.0969, 0.421, 0.1131]], "relaxed_in": "r²SCAN", "starting_structure": "a measured one from the Crystallography Open Database"}, "ground_state": {"method": "r²SCAN", "program": "dft", "energy_above_hull_meV_per_atom": 0, "band_gap_eV": 3.69, "magnetic_order": "none"}, "notes_on_the_results": {"notes": ["Spin–orbit coupling doesn't change the gap in r²SCAN on this structure, and so is taken not to change HSE06's."]}, "run_times": {"this_property": ["HSE06 single point with band energies (28 atoms, 18 k-points, bands at 1 k-point): 33 s on 16 vCPUs (AMD EPYC).", "r²SCAN+SOC single point with band energies (28 atoms, 48 k-points, with a search for the band edges): 7.3 min on 16 vCPUs (Intel Xeon).", "Together these used 2.1 vCPU-hours.", "Of these, the runs added for a study of the band edges with spin–orbit coupling used 2.0 vCPU-hours."]}}